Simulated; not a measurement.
{"formula": "CrRh9Pt2", "space_group": "P4/mmm", "property": "relaxed structure and formation energy", "method": {"name": "r²SCAN", "program": "dft", "known_error": "On magnetic metals in our tests, it missed measured formation enthalpies by 0.08 eV per atom and volumes by 2% on average. Its competing phases and elements may have used any of our builds. Put on one zero, their energies agreed within 0.13 meV per atom in nine of ten, but about one magnetic run in fifty ended in another state."}, "notes": ["A learned potential took the relaxation's first steps, and DFT finished it. No distortion of lower symmetry was looked for, except any that an order of spins or orbitals brings, so the crystal may be unstable against one.", "The values with spin–orbit coupling rest on a further run, with no atom moved and the spins started along c. All the others leave it out.", "The hull is built from a list of measured and predicted phases of these elements, in the same method. Most of those were relaxed by a learned potential and then loosely by DFT, which in a few left the potential's cell as it was.", "In our tests the cohesive energies of 22 transition metals missed by 0.4 eV per atom on average, and a compound carries its elements' errors in proportion.", "The states at the Fermi level are averaged over about 0.1 eV.", "A label such as Rh1 counts that element's sites, in the structure's order.", "The formation energy is relative to antiferromagnetic bcc Cr, fcc Rh and fcc Pt.", "Our list of phases has no other structure of this formula, so none was compared.", "r²SCAN puts the magnetic metals Cr, Fe and Co too low in energy beside many of their compounds, so one that has been made can seem unstable, most of all where that element is among its competing phases. In our tests, the formation energies of CoSb, Co₂P, Zr₂Co, HfCo₂, FeGe, FeSi and Cr₃Si lay about 0.1 to 0.2 eV per atom above measured ones, but those of Pt's alloys with Cr or Fe (CrPt₃, FePt, FePt₃ and Fe₃Pt) lay about as far below.", "r²SCAN can give a metal moments that are too large, or that the real one lacks, and can choose the wrong order."], "caution": "Some of these results are doubtful; see the notes after them.", "values": {"formation_energy_eV_per_atom": -0.07, "energy_above_hull_meV_per_atom": 34, "cohesive_energy_eV_per_atom": 5.39, "band_gap_eV": 0.0, "states_at_fermi_level_per_eV_per_atom": 1.2, "unenhanced_sommerfeld_coefficient_mJ_per_K2_per_mol_of_atoms": 2.82, "density_g_per_cm3": 13.61, "volume_Å3_per_atom": 13.91, "magnetic_order": "ferromagnetic", "kind_of_order_is_decided_in_this_method": false, "net_moment_μB_per_formula_unit": 0.64, "formation_energy_with_spin_orbit_eV_per_atom": -0.074, "band_gap_with_spin_orbit_eV": 0.0, "states_at_fermi_level_with_spin_orbit_per_eV_per_atom": 1.19, "dimensions_of_bonding": 3, "is_polar": false, "nearest_neighbours_Å": {"Cr–Rh": 2.66, "Rh–Rh": 2.66, "Rh–Pt": 2.69}, "neighbours": {"Cr": "12 Rh (8 at 2.66 and 4 at 2.70 Å) [cuboctahedron]", "Rh1": "8 Rh at 2.66 Å and 4 Cr at 2.70 Å [cuboctahedron]", "Rh2": "4 Pt at 2.69 Å and 8 Rh (4 at 2.70 and 4 at 2.73 Å) [cuboctahedron]", "Rh3": "4 Pt at 2.70 Å and 8 Rh (4 at 2.72 and 4 at 2.73 Å) [cuboctahedron]", "Rh4": "2 Cr at 2.66 Å, 8 Rh (2 at 2.66, 4 at 2.70 and 2 at 2.72 Å) and 2 Pt at 2.75 Å [cuboctahedron]", "Pt": "12 Rh (4 at 2.69, 4 at 2.70 and 4 at 2.75 Å) [cuboctahedron]"}, "shortest_distances_of_other_pairs_Å": {"Pt–Pt": 3.8, "Cr–Cr": 3.81, "Cr–Pt": 3.84}, "lowest_mixture_of_other_formulas": [{"formula": "Rh", "share_of_atoms": 0.75}, {"formula": "CrPt2", "space_group": "I4/mmm", "share_of_atoms": 0.25, "formation_energy_eV_per_atom": -0.413, "structure_is_from": "our own calculations"}], "energy_above_that_mixture_meV_per_atom": 34}, "structure": {"cell": {"a": 3.813, "c": 11.484}, "sites": [["Cr", "1a", 0, 0, 0], ["Rh", "1c", 0.5, 0.5, 0], ["Rh", "2e", 0, 0.5, 0.5], ["Rh", "2h", 0.5, 0.5, 0.3303], ["Rh", "4i", 0, 0.5, 0.1619], ["Pt", "2g", 0, 0, 0.3343]], "relaxed_in": "r²SCAN", "before_relaxation": {"source": "a calculated one from the Alexandria database", "space_group": "P4/mmm", "cell": {"a": 3.843, "c": 11.571}, "sites": [["Cr", "1a", 0, 0, 0], ["Rh", "1c", 0.5, 0.5, 0], ["Rh", "2e", 0, 0.5, 0.5], ["Rh", "2h", 0.5, 0.5, 0.3297], ["Rh", "4i", 0, 0.5, 0.1599], ["Pt", "2g", 0, 0, 0.3337]]}}, "notes_on_the_results": {"notes": ["The magnetic order is undecided, since the lowest states are too close to rank with confidence."]}, "run_times": {"relaxation_and_ground_state": ["The learned potential PET-OMat, first guess at the structure, which DFT may not use (12 atoms): 10 s on 4 vCPUs (AMD EPYC).", "r²SCAN single point, 2 runs (12 atoms, spin-polarised): 19 s (50 k-points) and 42 s (256 k-points, light settings) on 4 vCPUs (AMD EPYC).", "r²SCAN single point (24 atoms, 324 k-points, spin-polarised): 5.0 min on 16 vCPUs (AMD EPYC).", "r²SCAN relaxation, 4 runs (spin-polarised): from 18 s (12 atoms, 256 k-points, 5 steps) to 61 s (24 atoms, 324 k-points, 4 steps) on 16 vCPUs (AMD EPYC), summing to 2.1 min.", "r²SCAN single point, 3 runs (12 atoms, light settings): from 11 s (256 k-points) to 23 s (324 k-points, spin-polarised) on 4 vCPUs (AMD EPYC), summing to 55 s.", "r²SCAN single point, 9 runs (spin-polarised): from 10 s (24 atoms, 128 k-points, light settings) to 52 s (48 atoms, 81 k-points, light settings) on 16 vCPUs (AMD EPYC), summing to 3.4 min.", "r²SCAN relaxation (24 atoms, 324 k-points, spin-polarised, 4 steps): 7.0 min on 32 vCPUs (AMD EPYC).", "r²SCAN single point with band energies (12 atoms, 648 k-points, bands at 126 k-points, spin-polarised): 28 s on 16 vCPUs (AMD EPYC).", "r²SCAN single point with density of states (12 atoms, 128 k-points, 1,024-point k-mesh for the density of states, spin-polarised): 18 s on 16 vCPUs (AMD EPYC).", "r²SCAN+SOC single point with density of states (12 atoms, 128 k-points, 1,024-point k-mesh for the density of states): 45 s on 16 vCPUs (AMD EPYC).", "Together these used 7.1 vCPU-hours."]}}